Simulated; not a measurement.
{"formula": "Rb2PbMnCl6", "space_group": "Fm-3m", "property": "altermagnetism and spin splitting", "method": {"name": "r²SCAN+U+rVV10 (U = 1.7 eV on Mn)", "program": "dft", "known_error": "Its classing of a given order agreed with a second analysis for all 137 antiferromagnets in our tests, so it is as sure as the calculated order and structure."}, "notes": ["In the calculated order, spins are opposed in half of the Mn–Mn pairs at 7.51 Å and in all at 10.62 Å. The real crystal's pattern can be another.", "The values leave out spin–orbit coupling.", "The remaining notes are on the crystal's structure and ground state.", "In our tests on five chlorides and bromides, the gap in r²SCAN with a U was up to 1.5 eV too narrow.", "With spin–orbit coupling a gap in r²SCAN+U+rVV10 is usually too narrow, so it needn't be nearer the real one than the gap without.", "r²SCAN+U+rVV10 can choose the wrong magnetic order, or give one to a crystal that really has none."], "structure": {"cell": {"a": 10.62}, "sites": [["Rb", "8c", 0.25, 0.25, 0.25], ["Pb", "4a", 0, 0, 0], ["Mn", "4b", 0.5, 0.5, 0.5], ["Cl", "24e", 0.2643, 0, 0]], "relaxed_in": "r²SCAN+U+rVV10 (U = 1.7 eV on Mn)", "starting_structure": "a calculated one from the Alexandria database"}, "values": {"is_altermagnet": false, "largest_spin_moment_within_a_sphere_μB": 4.45}, "ground_state": {"method": "r²SCAN+U+rVV10", "program": "dft", "energy_above_hull_meV_per_atom": 47, "magnetic_order": "antiferromagnetic"}, "notes_on_the_results": {"notes": ["It isn't an altermagnet, since a translation takes one spin's atoms to the other's, which makes the two spins' bands the same at every k-point. None of the orders that were searched is one."]}}